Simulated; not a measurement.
{"material": "amorphous Al₇₆La₂₄ oxide", "family": "amorphous high-κ oxides", "design": {"base": "Al", "second": "La", "second_percent": 24, "third": null, "third_percent": 0, "fourth": null, "fourth_percent": 0, "nitrogen": 0}, "nominal_atomic_percent": {"Al": 30.4, "La": 9.6, "O": 60.0}, "method": "One cell of this glass, which learned potentials quenched from the melt and DFT then relaxed. One cell's values scatter about the glass's. Springs kept the hot anions from pairing. So fast a quench leaves more disorder than a real glass has, and the composition may really crystallise or unmix. VASP then calculated the cells in r²SCAN+rVV10 at one k-point, without spin. A cell counts as relaxed if no force is over 0.15 eV/Å. A learned potential proposes how the ions follow a strain or a field, and directions in which it slides are pinned. That can leave one cell's modulus a fifth too high. The moduli are Voigt's averages, an upper bound. Neighbours are counted within 1.32 times the cation's usual distance to its three nearest anions, and their means are over the cations. The mean bond length averages each kind of bond's median. The formation energy is from the elements' crystals and molecules, whose runs had their own cutoff and k-meshes, with no correction. The electrons' responses are plain r²SCAN's. The spectrum is of independent electrons on a finer mesh, with the empty bands raised by HSE06's shift. Tauc's line is fitted where α is 30,000 to 200,000 per cm, and no gap is given where it ends well below the cells' lowest transitions. The index is at 633 nm, from ε∞ in a finite field, with that spectrum's dispersion.", "check_against_measurements": {"summary": "Against measurements on dense films and bulk glasses of oxides and oxynitrides, this method's mean error, and its root-mean-square error in a change, were: density 1% low and 5% (45 cases); Young's modulus 18% low and 21% (29 cases); index 1% high and 3% (34 cases); dielectric constant κ 3% low and 37% (76 cases); Tauc gap 13% low and 23% (31 cases, and 1 with no value). Over amorphous materials of all sorts, they were 1% high and 2% for 50 bond lengths, and 1% high and 13% for 53 coordination numbers. No formation energy or thermal conductivity was compared.", "properties": {"density": {"bar": "met", "least_change_taken_as_resolved": "12%"}, "Young's modulus": {"bar": "missed, with an error in a change of 21% (23% among films), against a bar of 11% and 64% for predicting no change", "least_change_taken_as_resolved": "26%"}, "refractive index": {"bar": "missed, with an error in a change of 4.1% among films, against a bar of 3.5% and 19% for predicting no change", "least_change_taken_as_resolved": "7%"}, "dielectric constant κ": {"bar": "missed, with an error in a change of 37% (45% among films), against a bar of 15% and 90% for predicting no change", "least_change_taken_as_resolved": "57%"}, "Tauc gap": {"bar": "missed, with an error in a change of 23%, against a bar of 9% and 39% for predicting no change", "least_change_taken_as_resolved": "26%"}, "mean bond length": {"bar": "missed, with an error in a change of 2.7% among films, against a bar of 2% and 22% for predicting no change", "least_change_taken_as_resolved": "4%"}, "mean coordination number": {"bar": "missed, with an error in a change of 13% (15% among films), against a bar of 10% and 69% for predicting no change", "least_change_taken_as_resolved": "17%"}}}, "atoms_in_the_cell": {"Al": 30, "La": 10, "O": 60}, "density_g_per_cm3": 4.198, "youngs_modulus_gpa": 115.064, "mean_coordination": 5.15, "mean_bond_length_angstrom": 2.057, "formation_energy_ev_per_atom": -3.39, "bulk_modulus_gpa": 89.627, "shear_modulus_gpa": 44.736, "failures": [], "structure_from_the_learned_potential": {"cubic_cell_side_angstrom": 10.777, "positions_angstrom": {"Al": [[7.528, 8.402, 4.266], [8.348, 0.88, 8.27], [6.73, 0.131, 5.408], [7.466, 7.932, 10.487], [6.291, 2.689, 10.494], [8.93, 9.34, 1.662], [1.607, 6.075, 0.459], [10.71, 9.099, 3.678], [0.485, 10.447, 8.408], [10.617, 1.463, 4.171], [6.762, 0.224, 1.931], [0.811, 10.32, 0.718], [8.821, 1.611, 0.609], [1.66, 8.074, 6.249], [7.647, 5.649, 6.027], [3.128, 4.005, 0.274], [2.587, 5.972, 8.214], [9.861, 6.683, 0.674], [0.253, 2.39, 7.032], [6.875, 5.434, 1.029], [5.754, 5.947, 3.947], [4.47, 8.788, 4.5], [3.423, 0.306, 2.54], [5.438, 1.636, 7.335], [0.076, 5.416, 6.269], [2.047, 2.885, 4.036], [8.179, 2.901, 5.926], [4.037, 4.142, 5.936], [0.576, 2.35, 1.02], [2.662, 8.556, 9.91]], "La": [[9.266, 4.422, 9.242], [2.077, 6.291, 3.525], [3.56, 1.053, 10.059], [2.752, 0.32, 5.956], [9.507, 4.442, 3.109], [5.715, 2.724, 3.594], [5.143, 9.042, 7.813], [5.914, 5.363, 8.598], [4.785, 8.463, 1.475], [8.696, 8.2, 7.658]], "O": [[0.059, 9.342, 1.908], [3.327, 8.441, 5.866], [8.22, 6.493, 9.425], [9.326, 6.233, 6.498], [1.369, 6.45, 6.954], [2.692, 5.266, 9.845], [4.362, 7.004, 3.738], [6.091, 4.953, 2.512], [4.934, 0.254, 1.618], [6.644, 1.978, 5.801], [2.978, 4.246, 4.523], [6.991, 8.838, 9.092], [3.34, 9.564, 3.366], [5.503, 4.712, 5.171], [2.528, 4.974, 1.591], [8.135, 1.843, 9.74], [5.07, 10.222, 5.571], [1.297, 9.733, 9.861], [8.523, 5.823, 1.419], [3.289, 1.664, 3.655], [6.655, 6.84, 7.059], [8.987, 8.654, 3.327], [4.108, 9.511, 10.118], [7.006, 4.287, 10.481], [7.267, 6.69, 4.513], [2.475, 7.631, 0.592], [9.173, 8.247, 0.281], [1.075, 9.431, 7.132], [8.069, 4.331, 4.883], [0.384, 4.965, 4.611], [0.336, 6.363, 1.889], [9.132, 2.209, 4.458], [5.535, 2.478, 8.89], [10.587, 0.92, 0.288], [7.073, 9.284, 1.133], [1.905, 2.782, 0.017], [0.198, 4.078, 7.426], [4.108, 0.402, 7.88], [7.614, 4.246, 7.343], [1.044, 2.186, 5.395], [3.804, 5.087, 7.36], [0.123, 5.981, 10.194], [0.772, 7.952, 4.7], [8.643, 0.287, 1.785], [0.343, 10.636, 4.339], [4.158, 2.435, 6.29], [4.596, 3.087, 0.391], [2.231, 0.361, 1.28], [7.751, 9.44, 5.669], [6.011, 8.823, 3.536], [9.259, 2.016, 7.145], [1.165, 1.229, 7.964], [9.745, 3.165, 0.914], [6.816, 0.361, 7.528], [6.699, 0.648, 3.665], [3.116, 7.615, 8.534], [0.717, 2.476, 2.857], [9.531, 10.374, 8.469], [6.971, 1.942, 1.204], [6.112, 6.838, 0.266]]}}, "structure_relaxed_by_dft": {"cubic_cell_side_angstrom": 10.771, "positions_angstrom": {"Al": [[7.531, 8.4, 4.257], [8.332, 0.878, 8.267], [6.739, 0.144, 5.413], [7.468, 7.936, 10.482], [6.296, 2.675, 10.476], [8.932, 9.342, 1.661], [1.623, 6.068, 0.473], [10.713, 9.088, 3.675], [0.483, 10.427, 8.4], [10.592, 1.448, 4.168], [6.762, 0.233, 1.949], [0.811, 10.311, 0.706], [8.806, 1.607, 0.617], [1.664, 8.057, 6.245], [7.656, 5.66, 6.035], [3.131, 3.99, 0.287], [2.581, 5.95, 8.217], [9.877, 6.691, 0.686], [0.247, 2.383, 7.03], [6.88, 5.426, 1.026], [5.769, 5.932, 3.945], [4.476, 8.789, 4.488], [3.409, 0.316, 2.531], [5.426, 1.63, 7.317], [0.079, 5.402, 6.265], [2.007, 2.907, 4.041], [8.165, 2.903, 5.926], [4.034, 4.132, 5.932], [0.566, 2.343, 1.019], [2.663, 8.543, 9.9]], "La": [[9.248, 4.435, 9.257], [2.101, 6.291, 3.531], [3.544, 1.07, 10.02], [2.74, 0.319, 5.927], [9.481, 4.433, 3.117], [5.646, 2.706, 3.575], [5.135, 9.048, 7.803], [5.91, 5.379, 8.589], [4.791, 8.487, 1.46], [8.684, 8.219, 7.642]], "O": [[0.065, 9.341, 1.908], [3.327, 8.438, 5.852], [8.208, 6.501, 9.411], [9.336, 6.25, 6.497], [1.386, 6.429, 6.935], [2.705, 5.259, 9.856], [4.386, 7.005, 3.726], [6.126, 4.927, 2.519], [4.934, 0.271, 1.633], [6.628, 1.99, 5.808], [2.983, 4.244, 4.517], [6.977, 8.84, 9.09], [3.338, 9.567, 3.364], [5.504, 4.706, 5.173], [2.543, 4.956, 1.608], [8.103, 1.834, 9.742], [5.077, 10.212, 5.563], [1.294, 9.714, 9.849], [8.535, 5.815, 1.395], [3.252, 1.675, 3.642], [6.644, 6.853, 7.042], [8.989, 8.639, 3.32], [4.1, 9.517, 10.101], [6.99, 4.285, 10.466], [7.27, 6.69, 4.513], [2.489, 7.627, 0.599], [9.172, 8.246, 0.283], [1.048, 9.394, 7.129], [8.084, 4.343, 4.899], [0.396, 4.931, 4.609], [0.357, 6.36, 1.896], [9.117, 2.204, 4.478], [5.526, 2.463, 8.877], [10.569, 0.912, 0.282], [7.079, 9.293, 1.125], [1.893, 2.784, 0.015], [0.189, 4.072, 7.431], [4.092, 0.406, 7.853], [7.607, 4.262, 7.346], [1.024, 2.186, 5.394], [3.796, 5.049, 7.372], [0.14, 5.993, 10.189], [0.781, 7.935, 4.693], [8.642, 0.293, 1.808], [0.349, 10.621, 4.354], [4.149, 2.42, 6.257], [4.597, 3.066, 0.398], [2.227, 0.363, 1.264], [7.764, 9.44, 5.658], [6.021, 8.837, 3.525], [9.242, 2.02, 7.155], [1.165, 1.214, 7.95], [9.729, 3.163, 0.908], [6.81, 0.353, 7.508], [6.69, 0.671, 3.676], [3.128, 7.591, 8.529], [0.694, 2.469, 2.853], [9.519, 10.37, 8.469], [6.969, 1.944, 1.206], [6.118, 6.841, 0.287]]}}, "run_times": ["melt and quench on the learned potential PET-MAD-S 1.6 (with VASP's single points, to correct its pressure), 5 runs (100 atoms): 2,953 to 6,976 s each on 4 vCPUs (AMD EPYC, Intel Xeon).", "r²SCAN+rVV10 relaxation in VASP, 6 runs (100 atoms): 258 to 905 s each on 16 vCPUs (AMD EPYC, Intel Xeon).", "r²SCAN response to a field in VASP, 4 runs (100 atoms): 835 to 1,955 s each on 16 vCPUs (AMD EPYC, Intel Xeon).", "r²SCAN+rVV10 force constants in VASP, 4 runs (100 atoms): 545 to 997 s each on 16 vCPUs (AMD EPYC, Intel Xeon).", "r²SCAN+rVV10 elastic constants in VASP, 6 runs (100 atoms): 880 to 1,520 s each on 16 vCPUs (AMD EPYC, Intel Xeon).", "HSE06 levels in VASP, 4 runs (100 atoms): 129 to 681 s each on 16 vCPUs (AMD EPYC, Intel Xeon).", "r²SCAN optical spectrum in VASP, 4 runs (100 atoms): 625 to 1,635 s each on 16 vCPUs (AMD EPYC, Intel Xeon).", "melt and quench on the learned potential PET-MAD-S 1.6 (100 atoms): 7,031 s on 4 vCPUs (AMD EPYC)."]}